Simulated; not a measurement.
{"formula": "Cs2P2S6", "space_group": "Immm", "property": "orbital make-up of the electronic states", "method": {"name": "r²SCAN+rVV10, with Löwdin's projections of the states", "program": "our DFT code", "known_error": "In our tests on 61 crystals, our DFT code and VASP agreed within 0.05 eV on a centre and 1 point on a share nine times in ten, but another choice of orbitals often changes a share by 10 to 60% of itself, and typically moves a centre by 0.1 eV, or by 0.3 for an early metal's d and 0.7 for a metal's p."}, "notes": ["Our DFT code projects the states on free atoms' orbitals, made orthogonal by Löwdin's method, and our own script averages over energy, so counts and shares are approximate.", "A shell's centre is the mean energy of the middle 80% of its filled states, over all its element's atoms, and its marks are the means around their 10% and 90% points. Its count includes its share of the bonds, so a formally empty shell has one too.", "Energies are from the valence-band top, and states are counted down to −17 eV. A shell may have gaps between its marks, so its centre is a mean and needn't be a level. Weight in a distant band can pull a mark far out, and the centre too.", "The shares of the highest filled and the lowest empty state are means over any states that are degenerate with them. Those within 0.3 eV can differ, since a flatter band nearby can outweigh that state.", "The rest of the states lies in shells that aren't named, such as most elements' outer s, or in no orbital, as between the atoms. Most metals' empty p shells aren't projected on, so their neighbours' counts and shares take in part of that weight.", "The empty d shell of Cs isn't projected on, so the other atoms' shares take in part of that weight.", "These states are calculated without spin–orbit coupling, which would split Cs 5p.", "The remaining notes are on the crystal's structure and ground state.", "The gap in r²SCAN+rVV10 is typically 20 to 30% too narrow, by our tests."], "values": {"filled_shells": {"Cs 5p": {"electrons_per_atom": 6.0, "centre_eV": -7.15, "lower_mark_eV": -7.5, "upper_mark_eV": -6.7}, "P 3p": {"electrons_per_atom": 2.8, "centre_eV": null, "lower_mark_eV": null, "upper_mark_eV": -3.5}, "S 3p": {"electrons_per_atom": 4.6, "centre_eV": -2.09, "lower_mark_eV": -6.2, "upper_mark_eV": -0.4}}, "shares_within_0.3_eV_of_the_valence_band_top_percent": {"S 3p": 98, "the rest": 2}, "shares_within_0.3_eV_of_the_conduction_band_bottom_percent": {"S 3p": 52, "P 3p": 18, "the rest": 30}, "shares_of_the_highest_filled_state_percent": {"S 3p": 99, "the rest": 1}, "shares_of_the_lowest_empty_state_percent": {"S 3p": 49, "P 3p": 20, "the rest": 30}}, "structure": {"cell": {"a": 7.136, "b": 8.711, "c": 9.458}, "sites": [["Cs", "4g", 0, 0.2655, 0], ["P", "4i", 0, 0, 0.3429], ["S", "4h", 0, 0.1791, 0.5], ["S", "8m", 0.2377, 0, 0.2361]], "relaxed_in": "r²SCAN+rVV10", "starting_structure": "a calculated one from the Materials Project"}, "ground_state": {"method": "r²SCAN+rVV10", "program": "our DFT code", "energy_above_hull_meV_per_atom": 0, "magnetic_order": "none"}, "notes_on_the_results": {"notes": ["Part of P 3p lies far down, among the s bands, which pull its lower mark down to −13.1 eV, and can pull its centre too, which comes out at −7.30 eV, so neither is given as a value.", "The highest energy at which Cs 5p holds most of the states is −6.66 eV, and the next band begins 0.70 eV above that."]}, "run_times": {"this_property": ["Our DFT code, r²SCAN+rVV10 single point with density of states (10 atoms, 5×5×5 k-mesh, 10×10×10 k-mesh for the density of states): 19 s on 16 vCPUs (AMD EPYC)."]}}